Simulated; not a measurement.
{"formula": "YOF", "space_group": "P4/nmm", "property": "core-level shift in X-ray photoemission", "of": {"line": "O 1s", "reference": "IrO₂, in space group 136"}, "method": {"name": "r²SCAN without spin–orbit coupling, with a core electron taken out of one atom in a supercell of 48 atoms, and the valence electrons relaxed (ΔSCF). Our own script subtracts the reference crystal's result", "program": "VASP 6.6.1, with our DFT code and pydefect 0.10.1 for a charged supercell's images", "known_error": "In our tests on 16 lines of oxides with a gap, 11 shifts were 0.4 to 1.5 eV above the measured ones, by 1.1 on average, and the others, which were Ti's and those of the narrow-gap Bi₂O₂Se, were up to 0.8 below them."}, "notes": ["The hole leaves the supercell charged. The screening part includes a correction of +0.75 eV for its periodic images, with the electrons' permittivity of 2.9 to 3.4 that our DFT code gives in r²SCAN.", "Counted from the valence band's top, as the known error's measurements of such crystals are too, a shift tells as much of that top as of the atom's charge. Counted from the Fermi level, as most spectra are, the line would lie higher by up to that top's real distance from the conduction band. The top is r²SCAN's, whose error differs between kinds of state, so a small shift between two crystals with unlike tops may be the functional's.", "A positive shift is a higher binding energy than the reference's. The initial-state part is from the level's depth in the ground state, and the screening part is positive where the hole is screened less well than in the reference. Satellites, vibrations and surfaces are left out.", "The level's depth is from the crystal's own cell, and the screening part from two runs of the supercell with the same settings, with the hole and without. There the hole's atom is a species of its own, and the others may have softer PAW files.", "The reference was calculated at its measured structure.", "The remaining notes are on the crystal's structure and ground state.", "A real form can lie above another if it is made at high pressure or temperature. DFT can also misrank two forms, as r²SCAN puts rutile above anatase, and hcp Co above bcc.", "The gap in r²SCAN is typically 20 to 30% too narrow, by our tests."], "values": {"binding_energy_from_the_valence_band_top_eV": 527.55, "binding_energy_shift_eV": -2.45, "initial_state_part_eV": -4.37, "screening_part_eV": 1.92, "counted_from": "the valence band's top", "reference_counted_from": "the Fermi level"}, "structure": {"origin_choice": 2, "cell": {"a": 3.833, "c": 5.45}, "sites": [["Y", "2c", 0.25, 0.25, 0.2113], ["O", "2a", 0.75, 0.25, 0], ["F", "2b", 0.75, 0.25, 0.5]], "relaxed_in": "r²SCAN", "starting_structure": "a calculated one from the Materials Project"}, "ground_state": {"method": "r²SCAN", "program": "our DFT code", "energy_above_hull_meV_per_atom": 17, "magnetic_order": "none"}, "notes_on_the_results": {"notes": ["The remaining notes are on the crystal's structure and ground state.", "The crystal lies 17 meV per atom above another structure of this formula, a measured one (COD 2106385) in space group R-3m."]}, "run_times": {"this_property": ["Our DFT code, r²SCAN DFPT permittivity and Born charges with their ground state (6 atoms, 108 k-points, further k-points of its own for the field's response): 9 s on 4 vCPUs (AMD EPYC).", "pydefect, image-charge correction: 2 s on 4 vCPUs (AMD EPYC).", "Its runs, timed or not, include those on its reference."]}}